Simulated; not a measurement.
{"formula": "Ba3MnSn2O9", "space_group": "P-3m1", "property": "band gap and magnetic moments under pressure", "method": {"name": "r²SCAN+U (U = 1.7 eV on Mn), from cells of slightly less and more volume with the shape and atoms relaxed, at 0 K", "program": "dft", "known_error": "In our tests of r²SCAN on nine mostly stiff crystals without moments, the gap's dE/d ln V was on average 1.0 eV from the measured one and its dE/dP 7 meV per GPa, though a soft crystal's error per GPa can be many times that, and those tests say nothing of a magnet's slopes."}, "notes": ["The slopes leave out spin–orbit coupling, which can change them.", "The remaining notes are on the crystal's structure and ground state.", "In our tests on oxides, the gap in r²SCAN with a U missed measured ones by 0.5 eV on average, and was about as often too wide as too narrow.", "r²SCAN+U can choose the wrong magnetic order, or give one to a crystal that really has none."], "structure": {"cell": {"a": 5.736, "c": 7.024}, "sites": [["Ba", "1a", 0, 0, 0], ["Ba", "2d", "1/3", "2/3", 0.337], ["Mn", "1b", 0, 0, 0.5], ["Sn", "2d", "1/3", "2/3", 0.8272], ["O", "3e", 0.5, 0, 0], ["O", "6i", 0.1606, 0.8394, 0.6597]], "relaxed_in": "r²SCAN+U (U = 1.7 eV on Mn)", "starting_structure": "a calculated one from the Alexandria database"}, "values": {"gap_slope_with_pressure_meV_per_GPa": 49.9, "gap_slope_with_log_volume_eV": -7.99, "least_direct_gap_slope_with_log_volume_eV": -8.0, "log_moment_slope_with_log_volume": 0.75, "hydrostatic_bulk_modulus_GPa": 160}, "ground_state": {"method": "r²SCAN+U", "program": "dft", "energy_above_hull_meV_per_atom": 49, "band_gap_eV": 1.13, "band_gap_with_spin_orbit_eV": 1.13, "magnetic_order": "antiferromagnetic"}, "notes_on_the_results": {"notes": ["With 2% less and more volume (steps of 0.02 in ln V), and the shape and atoms relaxed, in the same magnetic order, the pressure changes by +3.36 and −3.04 GPa, which is a bulk modulus of 160 GPa. Each 1% of volume changes a by 0.33% and c by 0.33%.", "The r²SCAN+U gap changes by +162 meV when squeezed and by −158 meV when stretched, so dE/d ln V is −7.99 eV and dE/dP is 49.9 meV per GPa.", "The least direct gap changes by +161 meV when squeezed and by −159 meV when stretched, so its dE/d ln V is −8.00 eV and its dE/dP is 50.0 meV per GPa.", "The integral of the spin density's size, which is 0.24 μB per atom, changes by −1.40% when squeezed and by +1.60% when stretched, so d ln m/d ln V is 0.75."]}, "run_times": {"this_property": ["r²SCAN+U relaxation in a fixed cell, 7 runs (30 atoms, 96 k-points, spin-polarised): from 28 s (1 step) to 51 s (4 steps) on 16 vCPUs (AMD EPYC), summing to 4.9 min.", "r²SCAN+U single point with band energies, 3 runs (30 atoms, 96 k-points, bands at 34 k-points, spin-polarised): 25 to 32 s each on 16 vCPUs (AMD EPYC), summing to 83 s.", "Together these used 1.7 vCPU-hours."]}}